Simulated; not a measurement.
{"material": "Pm-3m LaCd(100) on Pnma SrRuO₃(010)", "family": "joints between two conductors", "design": {"substrate": "SrRuO3", "film": "LaCd", "fit": 1}, "method": "One abrupt interface between two stoichiometric slabs in vacuum, at 0 K, with the film strained to the substrate. Indices are on the axes of each space group's standard setting. Each crystal was relaxed beforehand in r²SCAN+rVV10 in VASP. The learned potential PET-MAD ranked its faces and endings, and with D3 chose the arrangement, and but for magnetic metals and some other magnets set the film's thinning and inner displacements and each slab's far face, which DFT holds as they are. r²SCAN+rVV10 in our DFT code (PAW, 480 eV, dipole correction) relaxed up to 6 Å on each side of the interface, and the same atoms of each slab alone, for up to three pairs of endings. The values are those of the pair with the highest work of separation less the cost of its two cuts, which is the potential's less what the bare slabs gain in DFT.", "check_against_measurements": {"summary": "The works were compared with published values for 30 pairs. The 6 pairs of solid elements, whose values rest on estimated surface energies, were 0.27 J/m² off (root mean square), but the 24 of a metal on a carbide, nitride or boride, mostly measured as liquid drops and then raised by 28% (the median by which the solid metals' calculated surface energies exceed their liquids' measured surface tensions), were 1.3 J/m² too high on average, and their differences hardly beat predicting none (1.15 against 1.26 J/m²). The work functions of 41 faces, nearly all of elements, were 0.31 eV off, and 0.11 eV too low on average. Works between other compounds, and the distance, are unchecked. About a fifth of the library was added after this comparison: most of its magnets, ordered alloys and semimetals, every crystal of over 24 atoms, and those with Pr, Nd or a noble gas.", "properties": {"work of separation": {"bar": "missed, with an error in a change of 1.18 J/m², against a bar of 0.45 and 1.44 for predicting no change", "least_change_taken_as_resolved": "1.45 J/m²"}, "contact potential": {"bar": "missed, with an error in a change of 0.41 eV, against a bar of 0.30 and 0.82 for predicting no change", "least_change_taken_as_resolved": "0.45 eV"}}}, "warnings": ["Nothing tests how far the two crystals would react in time, or whether this interface could be grown. Other faces, endings or oxygen contents can give very different values."], "substrate": {"formula": "SrRuO3", "space_group": "Pnma", "lattice_lengths_A": [5.531, 7.848, 5.568], "face": "(010)", "cells_in_the_ending": 1, "outer_planes_before_relaxing": "Ru₂O₂, O₂ at 0.5 Å, Sr₂O₂ at 2.2 Å", "on_the_relaxed_bare_face": "each element's outermost atom lies at a depth of 0.0 Å for O, 0.3 Å for Ru and 2.1 Å for Sr", "bare_work_function_eV": 4.78}, "film": {"formula": "LaCd", "space_group": "Pm-3m", "lattice_lengths_A": [3.905, 3.905, 3.905], "face": "(100)", "cells_in_the_ending": 1, "outer_planes_before_relaxing": "La, Cd at 2.0 Å", "on_the_relaxed_bare_face": "each element's outermost atom lies at a depth of 0.0 Å for La and 1.7 Å for Cd", "note": "The lattice lengths are the unstrained crystal's, and the bare levels the strained film's.", "bare_work_function_eV": 2.83}, "fit": "2 cells of LaCd(100) on 1 of SrRuO₃(010), with [01-1] along [100], in 30.8 Å² and 42 atoms; the film is strained by +0.8% and +0.2% in the plane and −0.9% along its normal", "values": {"work_of_separation_J_per_m2": 5.64, "shortest_distance_across_A": 2.33, "contact_potential_eV": -1.95}, "standard_errors": {}, "definitions": {"work_of_separation_J_per_m2": "The energy to part the interface into two relaxed slabs, with the film still strained.", "shortest_distance_across_A": "The shortest distance between an atom of the substrate and one of the film.", "contact_potential_eV": "The film's work function less the substrate's, on the bare faces that join."}, "search": ["the learned potential PET-MAD, with D3's dispersion, relaxed 32 placings of 4 pairs of endings, and has a work of separation of 5.72 J/m² for this one", "SrRuO₃ ends, before relaxing and in one cell of its face, in Ru₂O₂, O₂ at 0.5 Å, Sr₂O₂ at 2.2 Å", "LaCd ends, before relaxing and in one cell of its face, in La, Cd at 2.0 Å", "in the search, ferromagnetic SrRuO₃ kept its bulk's structure throughout"], "other_endings": [], "bonding": "shortest distance across 2.33 Å (La–O, the film's atom first); contacts within 1.17 times their covalent radii and 0.7 Å of both atoms' shortest: La–O 26.0 per nm² at 2.33–2.70 Å, La–Ru 6.5 per nm² at 2.97–2.98 Å, Cd–Ru 6.5 per nm² at 3.36 Å", "structure": {"cell_A": [[5.532, 0.0, 0.0], [0.0, 5.568, 0.0], [0.0, 0.0, 34.56]], "symbols": "Sr Sr O O O O Ru Ru O O Sr Sr O O O O Ru Ru O O Sr Sr O O O O Ru Ru O O Cd La Cd La Cd La Cd La Cd La Cd La", "substrate_atoms": 30, "positions_from_the_learned_potential_A": [[5.41, 2.77, 6.72], [2.64, 0.02, 6.72], [2.79, 3.09, 6.72], [0.02, 5.26, 6.72], [3.99, 1.23, 8.46], [1.22, 1.55, 8.46], [0.0, 0.0, 8.68], [2.77, 2.78, 8.68], [1.54, 4.34, 8.91], [4.31, 4.01, 8.91], [0.12, 2.8, 10.65], [2.89, 5.55, 10.65], [2.75, 2.48, 10.65], [5.51, 0.31, 10.65], [4.31, 4.01, 12.38], [1.54, 4.34, 12.38], [2.77, 2.78, 12.61], [0.0, 0.0, 12.61], [1.22, 1.55, 12.83], [3.99, 1.23, 12.83], [5.41, 2.77, 14.57], [2.64, 0.02, 14.57], [2.79, 3.09, 14.57], [0.02, 5.26, 14.57], [3.99, 1.23, 16.31], [1.22, 1.55, 16.31], [0.0, 0.0, 16.53], [2.77, 2.78, 16.53], [1.54, 4.34, 16.76], [4.31, 4.01, 16.76], [0.09, 5.56, 27.84], [0.09, 2.78, 26.04], [0.09, 0.01, 24.09], [0.09, 2.79, 22.17], [0.1, 5.56, 20.17], [0.12, 2.73, 18.08], [2.86, 2.78, 27.84], [2.86, 5.56, 26.04], [2.86, 2.79, 24.09], [2.86, 0.0, 22.17], [2.86, 2.81, 20.18], [2.89, 0.06, 18.08]], "relaxed_positions_A": [[5.41, 2.77, 6.72], [2.64, 0.02, 6.72], [2.79, 3.09, 6.72], [0.02, 5.26, 6.72], [3.99, 1.23, 8.46], [1.22, 1.55, 8.46], [0.0, 0.0, 8.68], [2.77, 2.78, 8.68], [1.54, 4.34, 8.91], [4.31, 4.01, 8.91], [0.12, 2.8, 10.65], [2.89, 5.55, 10.65], [2.75, 2.48, 10.65], [5.51, 0.31, 10.65], [4.32, 4.01, 12.37], [1.55, 4.34, 12.37], [2.77, 2.79, 12.62], [0.0, -0.0, 12.61], [1.22, 1.56, 12.82], [3.98, 1.23, 12.82], [5.41, 2.77, 14.52], [2.65, 0.02, 14.52], [2.79, 3.09, 14.52], [0.03, 5.26, 14.52], [4.08, 1.3, 16.39], [1.31, 1.48, 16.39], [0.02, 0.03, 16.8], [2.79, 2.76, 16.8], [1.48, 4.25, 16.9], [4.24, 4.1, 16.9], [0.08, 5.56, 27.91], [0.08, 2.77, 26.11], [0.08, 0.0, 24.16], [0.08, 2.78, 22.17], [0.07, 5.49, 20.16], [0.07, 2.68, 18.14], [2.85, 2.78, 27.91], [2.85, 5.56, 26.11], [2.85, 2.79, 24.16], [2.85, 0.01, 22.17], [2.84, 2.87, 20.16], [2.84, 0.11, 18.14]], "largest_force_eV_per_A": 0.052}, "run_times": ["structure search with the learned potential PET-MAD and D3 (42 atoms): 101 s on 16 vCPUs (AMD EPYC).", "r²SCAN+rVV10 relaxation of a slab in our DFT code, 2 runs (30 to 42 atoms): 76 to 665 s each on 16 vCPUs (AMD EPYC, Intel Xeon).", "r²SCAN+rVV10 single point of a slab in our DFT code, 2 runs (30 to 42 atoms): 82 to 243 s each on 16 vCPUs (Intel Xeon).", "r²SCAN+rVV10 relaxation of a slab in our DFT code (12 atoms): 81 s on 16 vCPUs (Intel Xeon).", "r²SCAN+rVV10 single point of a slab in our DFT code (12 atoms): 53 s on 16 vCPUs (Intel Xeon)."]}